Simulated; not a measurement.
{"formula": "KYbSiS4", "space_group": "P2_1", "property": "the band gap in LAK, TASK, mTASK or HLE17, semilocal stand-ins for a hybrid", "method": {"name": "a meta-GGA made for gaps, starting from the crystal as relaxed in r²SCAN", "program": "VASP 6.6.1", "settings": {"functional": "TASK"}, "in_general": "Each meta-GGA is self-consistent on the ground state's structure and magnetic order, without spin–orbit coupling. Against measured gaps, our mean signed errors for s–p semiconductors and for insulators over 4.5 eV were: TASK +0.1 and −0.5 eV, mTASK +0.4 and +0.5, LAK −0.2 and −2.4, HLE17 −0.3 and −1.7, and r²SCAN −0.6 and −2.5. All were low for oxides with empty d shells, and TASK averaged −0.7 in oxides and fluorides. VASP gives the levels, and our own scripts find the band edges. Any check in GPAW calls Libxc through a wrapper of our own for LAK and HLE17, and makes some of its PAW files afresh."}, "structure": {"cell": {"a": 6.398, "b": 6.619, "c": 8.54, "beta": 107.35}, "sites": [["K", "2a", 0.2347, 0, 0.4359], ["Yb", "2a", 0.2658, 0.97, 0.947], ["Si", "2a", 0.2797, 0.5182, 0.1737], ["S", "2a", 0.0735, 0.5758, 0.9329], ["S", "2a", 0.0827, 0.5195, 0.3313], ["S", "2a", 0.4779, 0.2479, 0.7804], ["S", "2a", 0.4717, 0.2515, 0.1973]], "relaxed_in": "r²SCAN", "starting_structure": "a measured one from the Crystallography Open Database"}, "values": {"band_gap_in_TASK_in_eV": null, "excess_of_the_least_direct_gap_over_the_band_gap_in_TASK_in_eV": null}, "notes_on_the_results": {"notes": ["Band gap in TASK, by VASP, on the structure and in the magnetic order that r²SCAN gave: not settled, since the electrons did not reach self-consistency. VASP's last run ended with a residual of 0.032 in the density, where under 0.02 is needed."]}, "run_times": {"this_calculation": ["VASP, TASK ground state and band-edge search, including its r²SCAN start, with its SCF unconverged, 2 runs (28 atoms, 36 k-points, spin-polarised): 9.2 to 9.3 h each on 16 vCPUs (AMD EPYC)."]}}